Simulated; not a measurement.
{"formula": "La2O2(SO4)", "space_group": "C2/c", "property": "sound speeds, the Debye temperature, and rough estimates of the thermal conductivity", "method": {"name": "Christoffel's equation for sound, starting from the crystal as relaxed in revTPSS", "program": "VASP 6.6.1", "run_in": "revTPSS", "by_quantity": ["Debye temperature, longitudinal speed of sound, transverse speed of sound: revTPSS, from the elastic constants"], "in_general": "The elastic constants, from strained cells in the ground state's own method, give the speeds and the Debye temperature. Cahill's model gives the conductivity of a glass, and Slack's formula a rough one for the crystal, with no scattering calculated and the anharmonicity guessed from Poisson's ratio. In our test on 51 measured crystals, with r²SCAN's elastic constants, Slack's was typically off by a factor of 2.6, either way. The ground state's own program gives the stresses. Our own scripts fit the elastic constants to them, and apply the published formulas."}, "structure": {"cell": {"a": 14.4, "b": 4.286, "c": 8.393, "beta": 107.07}, "sites": [["La", "8f", 0.1675, 0.006, 0.0837], ["S", "4e", 0, 0.4413, 0.25], ["O", "8f", 0.001, 0.2365, 0.3951], ["O", "8f", 0.0896, 0.3656, 0.7935], ["O", "8f", 0.2474, 0.4872, 0.6237]], "relaxed_in": "revTPSS", "starting_structure": "a calculated one from the Materials Project"}, "values": {"longitudinal_sound_speed_of_a_polycrystal_in_km/s": 5.4, "shear_sound_speed_of_a_polycrystal_in_km/s": 2.7, "Debye_mean_of_the_sound_speeds_in_km/s": 3.01, "highest_sound_speed_in_any_direction_in_km/s": 5.68, "lowest_sound_speed_in_any_direction_in_km/s": 2.26, "acoustic_impedance_of_a_polycrystal_in_MRayl": 29.4, "Debye_temperature_from_the_elastic_constants_in_K": 374, "least_lattice_thermal_conductivity_at_300_K_by_Cahill's_model_in_W/(m_K)": 0.93, "lattice_thermal_conductivity_at_300_K_by_Slack's_formula_in_W/(m_K)": 2.1}, "notes_on_the_results": {"notes": ["Sound, from the elastic constants by VASP's revTPSS: in a polycrystal 5.40 km/s lengthwise and 2.70 in shear, from a bulk modulus of 106 GPa, a shear modulus of 39.6 GPa and a density of 5.44 g/cm³. Its acoustic impedance is 29.4 MRayl.", "The three waves' speeds in km/s are 5.32, 2.70 and 2.31 along a; 5.42, 3.34 and 2.26 along b; 5.40, 3.34 and 2.86 along c. Over all directions they range from 2.26 to 5.68.", "Debye temperature: 374 K, from a mean speed of 3.01 km/s, which is over the single crystal's directions and weights the slowest waves most.", "Cahill's model gives 0.93 W/(m K) at 300 K for the conductivity that its lattice would have as a glass, which is roughly the least that it could have.", "Slack's formula gives 2.1 W/(m K) at 300 K, for 18 atoms in the primitive cell and a Grüneisen parameter of 2.01, which is only guessed from Poisson's ratio, 0.33. No scattering of phonons was calculated."]}, "run_times": {"this_calculation": ["The learned potential PET-OMat, finite-difference Hessian to precondition DFT's relaxation, 9 runs (18 atoms): 10 to 23 s each on 4 vCPUs (AMD EPYC), summing to 2.9 min.", "VASP, revTPSS relaxation in a fixed cell for the elastic constants, 9 runs (18 atoms, 80 k-points): from 6.7 min (3 steps) to 21 min (4 steps) on 16 vCPUs, summing to 2.1 h.", "Together these used 34 vCPU-hours."]}}